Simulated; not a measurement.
{"formula": "Ti3Nb3B4", "space_group": "Amm2", "property": "relaxed structure and formation energy", "method": {"name": "r²SCAN", "program": "dft", "known_error": "On alloys and other crystals with few anions or none in our tests, it missed measured formation enthalpies by 0.05 eV per atom and volumes by 1.5% on average. Its competing phases and elements may have used any of our builds. Put on one zero, their energies agreed within 0.13 meV per atom in nine of ten, but about one magnetic run in fifty ended in another state."}, "notes": ["A learned potential took the relaxation's first steps, and DFT finished it. No distortion of lower symmetry was looked for, except any that an order of spins or orbitals brings, so the crystal may be unstable against one.", "The hull is built from a list of measured and predicted phases of these elements, in the same method. Most of those were relaxed by a learned potential and then loosely by DFT, which in a few left the potential's cell as it was.", "In our tests the cohesive energies of 22 transition metals missed by 0.4 eV per atom on average, and a compound carries its elements' errors in proportion.", "The states at the Fermi level are averaged over about 0.1 eV.", "A label such as Ti1 counts that element's sites, in the structure's order.", "The formation energy is relative to ω-Ti (lower in r²SCAN than its usual form), bcc Nb and α-rhombohedral B.", "Our list of phases has no other structure of this formula, so none was compared."], "caution": "Some of these results are doubtful; see the notes after them.", "values": {"formation_energy_eV_per_atom": -0.694, "energy_above_hull_meV_per_atom": 25, "cohesive_energy_eV_per_atom": 6.51, "band_gap_eV": 0.0, "states_at_fermi_level_per_eV_per_atom": 0.76, "unenhanced_sommerfeld_coefficient_mJ_per_K2_per_mol_of_atoms": 1.8, "density_g_per_cm3": 6.36, "volume_Å3_per_atom": 12.15, "magnetic_order": "ferromagnetic", "kind_of_order_is_decided_in_this_method": false, "net_moment_μB_per_formula_unit": 0.54, "dimensions_of_bonding": 3, "is_polar": true, "nearest_neighbours_Å": {"B–B": 1.8, "Ti–B": 2.41, "Nb–B": 2.42}, "neighbours": {"Ti1": "6 B (4 at 2.41 and 2 at 2.48 Å), 6 Ti (4 at 2.78 and 2 at 3.26 Å) and 5 Nb (1 at 3.08, 2 at 3.16 and 2 at 3.19 Å)", "Ti2": "4 B (2 at 2.49 and 2 at 2.50 Å), 6 Nb (4 at 2.77 and 2 at 2.78 Å) and 4 Ti (2 at 2.78 and 2 at 3.26 Å)", "Nb1": "6 B (4 at 2.42 and 2 at 2.48 Å), 5 Ti (4 at 2.77 and 1 at 3.08 Å) and 6 Nb (2 at 3.16, 2 at 3.18 and 2 at 3.26 Å)", "Nb2": "6 B (4 at 2.43 and 2 at 2.47 Å), 6 Ti (4 at 2.77 to 2.78 and 2 at 3.16 to 3.19 Å) and 5 Nb at 3.11 to 3.26 Å", "B1 and B3": "1 B at 1.80 to 1.83 Å, 4 Nb at 2.42 to 2.47 Å and 4 Ti at 2.41 to 2.50 Å", "B2": "1 B at 1.83 Å, 6 Nb (4 at 2.43 and 2 at 2.48 Å) and 2 Ti at 2.49 Å"}, "lowest_mixture_of_other_formulas": [{"formula": "TiNb2B2", "space_group": "P4/mbm", "share_of_atoms": 0.75, "formation_energy_eV_per_atom": -0.721, "structure_is_from": "OQMD"}, {"formula": "TiB", "space_group": "Pnma", "share_of_atoms": 0.2, "formation_energy_eV_per_atom": -0.893, "structure_is_from": "the Materials Project"}, {"formula": "Ti", "share_of_atoms": 0.05}], "energy_above_that_mixture_meV_per_atom": 25}, "structure": {"cell": {"a": 3.259, "b": 8.621, "c": 8.65}, "sites": [["Ti", "2a", 0, 0, 0], ["Ti", "4e", 0.5, 0.2506, 0.0731], ["Nb", "2a", 0, 0, 0.6438], ["Nb", "4d", 0, 0.1801, 0.3226], ["B", "2b", 0.5, 0, 0.2163], ["B", "2b", 0.5, 0, 0.428], ["B", "4e", 0.5, 0.1041, 0.8233]], "relaxed_in": "r²SCAN", "before_relaxation": {"source": "a calculated one from the Alexandria database", "space_group": "Amm2", "cell": {"a": 3.266, "b": 8.656, "c": 8.685}, "sites": [["Ti", "2a", 0, 0, 0], ["Ti", "4e", 0.5, 0.2499, 0.072], ["Nb", "2a", 0, 0, 0.643], ["Nb", "4d", 0, 0.1805, 0.3217], ["B", "2b", 0.5, 0, 0.216], ["B", "2b", 0.5, 0, 0.4272], ["B", "4e", 0.5, 0.1039, 0.8231]]}}, "notes_on_the_results": {"notes": ["The relaxed crystal is itself among the listed phases, one from Alexandria.", "The magnetic order is undecided, since the lowest states are too close to rank with confidence. DFT often gives a metal weak moments that the real one lacks, so this one's may not be real."]}, "run_times": {"relaxation_and_ground_state": ["The learned potential PET-MAD, first guess at the structure, which DFT may not use (10 atoms): 14 s on 4 vCPUs (AMD EPYC).", "r²SCAN single point, 6 runs (10 atoms): from 11 s (252 k-points, light settings) to 23 s (704 k-points) on 4 vCPUs (AMD EPYC), summing to 1.8 min.", "r²SCAN single point, 8 runs (spin-polarised): from 15 s (20 atoms, 144 k-points, light settings) to 45 s (20 atoms, 128 k-points, light settings) on 16 vCPUs, summing to 3.2 min.", "r²SCAN relaxation, 3 runs (10 atoms): from 12 s (704 k-points, 4 steps) to 33 s (704 k-points, spin-polarised, 4 steps) on 16 vCPUs (AMD EPYC), summing to 64 s.", "r²SCAN single point with band energies (10 atoms, 704 k-points, bands at 283 k-points, spin-polarised): 26 s on 16 vCPUs (AMD EPYC).", "Together these used 83 vCPU-minutes."]}}